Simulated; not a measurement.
{"formula": "Rb2Zn3ScF12", "space_group": "R-3m", "property": "plasma frequency and Fermi velocity", "method": {"name": "r²SCAN", "program": "The DFT code and BoltzTraP2 26.3.1", "known_error": "In our tests on 28 metals, its plasma frequencies missed the measured ones by 13% in the median and were mostly too high, most of all in the magnets Fe and FeSn, at 1.7 and 2.6 times the measured."}, "notes": ["BoltzTraP2 interpolated the bands from 231 irreducible k-points. The sums over the Fermi surface are at 300 K, without spin–orbit coupling. The plasma frequency is Drude's, unscreened. All electrons are taken to have one mean free path λ, which isn't calculated. Correlations that make electrons heavier are left out."], "caution": "Some of these results are doubtful; see the notes after them.", "structure": {"cell": {"a": 7.232, "c": 18.575}, "sites": [["Rb", "6c", 0, 0, 0.3846], ["Zn", "9d", 0.5, 0, 0.5], ["Sc", "3a", 0, 0, 0], ["F", "18h", 0.1311, 0.8689, 0.1846], ["F", "18h", 0.135, 0.865, 0.9411]], "relaxed_in": "r²SCAN", "starting_structure": "a calculated one from the Alexandria database"}, "values": {"plasma_frequency_eV": 1.34, "rms_fermi_velocity_1e5_m_per_s": 2.33, "resistivity_times_mean_free_path_1e-16_ohm_m2": 64.8, "lowest_plasma_frequency_eV": 0.09, "highest_plasma_frequency_eV": 1.64, "resistivity_times_mean_free_path_along_best_axis_1e-16_ohm_m2": 43.3, "resistivity_times_mean_free_path_along_worst_axis_1e-16_ohm_m2": null}, "ground_state": {"method": "r²SCAN", "program": "dft", "energy_above_hull_meV_per_atom": 10, "magnetic_order": "none"}, "notes_on_the_results": {"notes": ["The plasma frequency is 1.64 eV in the ab plane and 0.09 along c, with a root mean square of 1.34. On their own k-mesh, these sums have 0.20 states per eV and atom at the Fermi level.", "The resistivity times λ is 43.3 × 10⁻¹⁶ Ω m² in the ab plane and 9200 along c, with a harmonic mean of 64.8. A product of over 999 isn't given as a value, since it is only rough, and the k-mesh's noise can make it far too low.", "A plasma frequency under 0.2 eV may be mostly the k-mesh's noise.", "The remaining notes are on the crystal's structure and ground state.", "The ground state's Fermi level lies about 0.4 eV below a gap of about 5.5 eV, with 1 hole between them for every 18 atoms.", "By the formula's charges, its anions' p bands have holes, which r²SCAN tends to spread too far. A real crystal would probably trap those, on single anions or between two, and so have a gap."]}, "run_times": {"this_property": ["r²SCAN single point with band energies, 5 runs (18 atoms, 196 k-points): from 11 s (bands at 231 k-points) to 59 s (bands at 320 k-points) on 16 vCPUs, summing to 2.3 min.", "BoltzTraP2, band interpolation and Boltzmann transport, 3 runs (18 atoms, 3 bands): from 2 s (40 irreducible k-points) to 2 s (231 irreducible k-points) on 4 vCPUs (AMD EPYC), summing to 6 s.", "Together these used 37 vCPU-minutes."]}}